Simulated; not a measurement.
{"material": "P6₃/mmc MnBi(10-10) on P6₃/mmc Cd(10-11)", "family": "joints between two conductors", "design": {"substrate": "Cd", "film": "MnBi", "fit": 1}, "method": "One abrupt interface between two stoichiometric slabs in vacuum, at 0 K, with the film strained to the substrate. Indices are on the axes of each space group's standard setting. Each crystal was relaxed beforehand in r²SCAN+rVV10 in VASP. The learned potential PET-MAD ranked its faces and endings, and with D3 chose the arrangement, and but for magnetic metals and some other magnets set the film's thinning and inner displacements and each slab's far face, which DFT holds as they are. r²SCAN+rVV10 in our DFT code (PAW, 480 eV, dipole correction) relaxed up to 6 Å on each side of the interface, and the same atoms of each slab alone, for up to three pairs of endings. The values are those of the pair with the highest work of separation less the cost of its two cuts, which is the potential's less what the bare slabs gain in DFT.", "check_against_measurements": {"summary": "The works were compared with published values for 30 pairs. The 6 pairs of solid elements, whose values rest on estimated surface energies, were 0.27 J/m² off (root mean square), but the 24 of a metal on a carbide, nitride or boride, mostly measured as liquid drops and then raised by 28% (the median by which the solid metals' calculated surface energies exceed their liquids' measured surface tensions), were 1.3 J/m² too high on average, and their differences hardly beat predicting none (1.15 against 1.26 J/m²). The work functions of 41 faces, nearly all of elements, were 0.31 eV off, and 0.11 eV too low on average. Works between other compounds, and the distance, are unchecked. About a fifth of the library was added after this comparison: most of its magnets, ordered alloys and semimetals, every crystal of over 24 atoms, and those with Pr, Nd or a noble gas.", "properties": {"work of separation": {"bar": "missed, with an error in a change of 1.18 J/m², against a bar of 0.45 and 1.44 for predicting no change", "least_change_taken_as_resolved": "1.45 J/m²"}, "contact potential": {"bar": "missed, with an error in a change of 0.41 eV, against a bar of 0.30 and 0.82 for predicting no change", "least_change_taken_as_resolved": "0.45 eV"}}}, "warnings": ["r²SCAN often makes a magnetic metal's moments too large, as it may MnBi's.", "Nothing tests how far the two crystals would react in time, or whether this interface could be grown. Other faces, endings or oxygen contents can give very different values."], "caution": "Some of these results are doubtful; see the notes after them.", "substrate": {"formula": "Cd", "space_group": "P6_3/mmc", "lattice_lengths_A": [2.981, 2.981, 5.549], "face": "(10-11)", "cells_in_the_ending": 1, "outer_planes_before_relaxing": "Cd, Cd at 0.4 Å, Cd at 2.3 Å, Cd at 2.7 Å", "bare_work_function_eV": 4.11}, "film": {"formula": "MnBi", "space_group": "P6_3/mmc", "lattice_lengths_A": [4.28, 4.28, 5.998], "face": "(10-10)", "cells_in_the_ending": 1, "outer_planes_before_relaxing": "Bi, Mn₂ at 1.2 Å, Bi at 2.5 Å", "on_the_relaxed_bare_face": "each element's outermost atom lies at a depth of 0.0 Å for Bi and 1.2 Å for Mn", "note": "The lattice lengths are the unstrained crystal's, and the bare levels the strained film's.", "bare_work_function_eV": 4.4}, "fit": "2 cells of MnBi(10-10) on 3 of Cd(10-11), with [1-213] along [1-10-1], in 54.7 Å² and 62 atoms; the film is strained by +4.5% and +2.0% in the plane and −3.6% along its normal", "values": {"work_of_separation_J_per_m2": 1.18, "shortest_distance_across_A": 2.88, "contact_potential_eV": 0.29}, "standard_errors": {"work_of_separation_J_per_m2": 0.02, "contact_potential_eV": 0.05, "shortest_distance_across_A": 0.01}, "definitions": {"work_of_separation_J_per_m2": "The energy to part the interface into two relaxed slabs, with the film still strained.", "shortest_distance_across_A": "The shortest distance between an atom of the substrate and one of the film.", "contact_potential_eV": "The film's work function less the substrate's, on the bare faces that join.", "standard_errors": "Rough allowances for tied endings, a field in a slab, charge in r²SCAN's bands or a semimetal's gap on the k-mesh. They aren't statistical, and leave out the method's own error."}, "search": ["the learned potential PET-MAD, with D3's dispersion, relaxed 32 placings of 2 pairs of endings, and has a work of separation of 1.52 J/m² for this one", "Cd ends, before relaxing and in one cell of its face, in Cd, Cd at 0.4 Å, Cd at 2.3 Å, Cd at 2.7 Å", "MnBi ends, before relaxing and in one cell of its face, in Bi, Mn₂ at 1.2 Å, Bi at 2.5 Å", "the potential has no spin, and was given Ti in place of Mn", "in the search, magnetic MnBi kept its bulk's structure throughout"], "other_endings": ["in the same DFT with Cd ending in Cd, Cd at 2.0 Å, Cd at 2.3 Å, which ranks 0.00 J/m² behind: contact potential +0.39 eV and work of separation 1.21 J/m², with a bare work function of 4.01 eV for Cd and Mn–Cd nearest across (its joined cell's furthest atom, of Cd, moved 0.33 Å)", "another pair of endings ties with the first, in this ranking or in the potential's alone, so its values could have come first"], "bonding": "shortest distance across 2.88 Å (Mn–Cd, the film's atom first); contacts within 1.17 times their covalent radii and 0.7 Å of both atoms' shortest: Mn–Cd 7.3 per nm² at 2.88–3.02 Å, Bi–Cd 11.0 per nm² at 2.97–3.41 Å", "magnetism": ["bulk MnBi is ferromagnetic, with 4.0 µB on Mn and 3.9 µB for each formula unit, which came lowest from 6 collinear starts in VASP's r²SCAN before it was relaxed, by 113 meV for each magnetic atom; longer and non-collinear orders weren't tried, and the real crystal's may differ", "in our DFT code's spheres, which differ from VASP's, its magnetic atoms nearest the interface have 4.1 to 4.2 µB on Mn, against 4.2 µB on Mn at the bare face; inside the slab they have 4.1 µB on Mn", "with spins started as in the bulk, the joined cell has 63.6 µB, and its parts 63.8"], "moments_of_the_structures_atoms_bohr_magnetons": [-0.0, -0.0, -0.0, -0.0, 0.0, -0.0, 0.0, -0.0, -0.0, -0.01, -0.0, -0.0, -0.0, -0.0, -0.0, -0.0, -0.0, 0.0, 0.0, 0.01, -0.0, -0.0, -0.0, -0.0, -0.0, -0.0, 0.0, 0.0, -0.0, -0.01, -0.3, 4.24, 4.24, -0.16, -0.16, 4.11, 4.11, -0.17, -0.15, 4.12, 4.15, -0.18, -0.15, 4.16, 4.11, -0.12, -0.3, 4.24, 4.24, -0.16, -0.16, 4.11, 4.11, -0.17, -0.15, 4.15, 4.15, -0.17, -0.16, 4.16, 4.11, -0.12], "structure": {"cell_A": [[-4.471, -6.12, 0.0], [4.471, -6.12, 0.0], [0.0, 0.0, 38.4]], "symbols": "Cd Cd Cd Cd Cd Cd Cd Cd Cd Cd Cd Cd Cd Cd Cd Cd Cd Cd Cd Cd Cd Cd Cd Cd Cd Cd Cd Cd Cd Cd Bi Mn Mn Bi Bi Mn Mn Bi Bi Mn Mn Bi Bi Mn Mn Bi Bi Mn Mn Bi Bi Mn Mn Bi Bi Mn Mn Bi Bi Mn Mn Bi", "substrate_atoms": 30, "positions_from_the_learned_potential_A": [[-1.48, -3.8, 6.82], [3.01, -6.55, 7.2], [-0.0, -2.42, 9.2], [-1.48, -5.29, 9.68], [2.98, -7.4, 11.61], [-0.01, -3.86, 12.07], [0.04, -11.96, 13.68], [2.99, -8.14, 14.82], [0.01, -4.33, 15.89], [0.04, -0.5, 17.17], [1.5, -3.8, 6.82], [-2.95, -6.55, 7.2], [-1.49, -8.54, 9.2], [1.5, -5.29, 9.68], [-2.98, -7.4, 11.61], [-1.49, -9.97, 12.11], [-1.49, -5.82, 13.77], [-2.95, -8.16, 14.85], [2.98, -4.42, 15.74], [-1.49, -6.57, 17.68], [0.01, -9.92, 6.82], [0.03, -6.55, 7.2], [1.49, -8.54, 9.2], [0.01, -11.41, 9.68], [0.0, -7.4, 11.61], [1.5, -10.0, 12.03], [1.46, -5.85, 13.68], [-0.01, -8.2, 14.78], [-2.98, -4.33, 15.9], [1.44, -6.65, 17.16], [-3.75, -6.46, 31.58], [-1.52, -4.93, 30.39], [-1.52, -7.99, 30.39], [0.72, -9.52, 29.2], [-1.52, -6.46, 28.01], [0.72, -4.93, 26.82], [0.72, -7.99, 26.82], [-1.52, -9.52, 25.62], [-3.75, -6.46, 24.43], [-1.52, -4.93, 23.24], [-1.52, -7.99, 23.24], [0.72, -9.52, 22.05], [-1.52, -6.46, 20.86], [0.72, -11.05, 19.67], [0.72, -1.87, 19.67], [-1.52, -9.52, 18.48], [0.72, -6.46, 31.58], [2.95, -4.93, 30.39], [2.95, -7.99, 30.39], [0.72, -3.4, 29.2], [2.95, -6.46, 28.01], [0.72, -11.05, 26.82], [0.72, -1.87, 26.82], [-1.52, -3.4, 25.62], [0.72, -6.46, 24.43], [2.95, -4.93, 23.24], [2.95, -7.99, 23.24], [0.72, -3.4, 22.05], [2.95, -6.46, 20.86], [0.72, -4.93, 19.67], [0.72, -7.99, 19.67], [-1.52, -3.4, 18.48]], "relaxed_positions_A": [[-1.48, -3.8, 6.82], [3.01, -6.55, 7.2], [-0.0, -2.42, 9.2], [-1.48, -5.29, 9.68], [2.98, -7.4, 11.61], [-0.01, -3.91, 12.07], [0.02, -11.98, 13.81], [2.98, -8.17, 14.99], [0.0, -4.39, 16.04], [-0.0, -0.55, 17.32], [1.5, -3.8, 6.82], [-2.95, -6.55, 7.2], [-1.49, -8.54, 9.2], [1.5, -5.29, 9.68], [-2.98, -7.4, 11.61], [-1.49, -10.0, 12.1], [-1.49, -5.85, 13.88], [-2.96, -8.19, 14.98], [2.98, -4.44, 15.95], [-1.49, -6.7, 17.5], [0.01, -9.92, 6.82], [0.03, -6.55, 7.2], [1.49, -8.54, 9.2], [0.01, -11.41, 9.68], [0.0, -7.4, 11.61], [1.5, -10.03, 12.07], [1.48, -5.86, 13.82], [-0.01, -8.23, 14.91], [-2.98, -4.39, 16.04], [1.48, -6.68, 17.3], [-3.76, -6.47, 31.68], [-1.52, -4.94, 30.49], [-1.52, -8.0, 30.49], [0.72, -9.53, 29.3], [-1.52, -6.47, 28.1], [0.72, -4.94, 26.91], [0.72, -8.0, 26.91], [-1.52, -9.53, 25.72], [-3.76, -6.47, 24.53], [-1.52, -4.94, 23.33], [-1.52, -8.0, 23.31], [0.73, -9.53, 22.19], [-1.52, -6.42, 20.87], [0.74, -11.09, 19.67], [0.75, -1.85, 19.76], [-1.52, -9.57, 18.75], [0.72, -6.47, 31.68], [2.95, -4.94, 30.49], [2.95, -8.0, 30.49], [0.72, -3.41, 29.3], [2.95, -6.47, 28.1], [0.72, -11.06, 26.91], [0.72, -1.88, 26.91], [-1.52, -3.41, 25.72], [0.72, -6.47, 24.53], [2.95, -4.96, 23.3], [2.95, -7.98, 23.3], [0.71, -3.42, 22.19], [2.95, -6.46, 20.81], [0.69, -4.98, 19.66], [0.68, -7.97, 19.75], [-1.52, -3.31, 18.66]], "largest_force_eV_per_A": 0.05}, "notes_on_the_results": {"warnings": ["The joined cell has rearranged, moving an atom of Cd in Cd by 1.6 Å, and another search could end elsewhere.", "In the joined cell, through much of the slab of Cd, some distances between neighbours have changed by about 0.6 Å beyond any strain, so it may no longer have the structure that is named."]}, "run_times": ["structure search with the learned potential PET-MAD and D3 (62 atoms): 120 s on 16 vCPUs (AMD EPYC).", "r²SCAN+rVV10 relaxation of a slab in our DFT code, 5 runs (30 to 62 atoms): 52 to 294 s each on 16 vCPUs (AMD EPYC, Intel Xeon).", "r²SCAN+rVV10 single point of a slab in our DFT code, 2 runs (62 atoms): 203 to 348 s each on 60 vCPUs (AMD EPYC, Intel Xeon).", "r²SCAN+rVV10 single point of a slab in our DFT code, 3 runs (30 to 32 atoms): 54 to 113 s each on 16 vCPUs (AMD EPYC)."]}